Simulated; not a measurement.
{"material": "amorphous AlYO₃ on GaAs", "family": "amorphous insulators on silicon, germanium and other cubic channels", "design": {"channel": "GaAs", "host": "Al", "guest": "Y", "share": 0.5, "nitrogen": 0}, "what": "one periodic stack of amorphous AlYO₃ and GaAs(001), with two interfaces", "formula": "Al28Ga48Y28As40O96", "method": "A stack is periodic, with two abrupt interfaces on GaAs(001), and has no native oxide, interlayer, hydrogen or fixed charge. Both of the channel's faces end in Ga. The insulator has just enough extra anions to take the electrons of the faces' cut bonds. The insulator was melted and quenched between the faces by the learned potential PET-MAD, with every mass set to 25 u, under restraints that keep the channel whole, its back bonds free of anions, the anions apart and the film unpolarised. Then r²SCAN relaxed it for up to about eight steps at one k-point, with the channel's inner planes held, and lined up the two sides by the potentials at their atoms. The insulator's edges are medians over 6 cells of the glass alone, which PET-MAD quenched and r²SCAN relaxed. They are from PBE0 with 1/ε∞ of exact exchange, in one snapshot of PET-MAD's zero-point and 300 K vibrations. The channel's edges are HSE06's at r²SCAN's lattice, with the valence edge raised as spin–orbit coupling raises r²SCAN's. The code is our DFT code, but for the channel's lattice and spin–orbit shift and the glass's ε∞, which are VASP's.", "check_against_measurements": {"summary": "This method failed its check, against internal photoemission from one group on 12 channels and photoemission from seven groups on silicon. Between channels, a change in the insulator's conduction edge over the channel's valence edge was 0.68 eV off (root mean square), where 0.5 was allowed and predicting no change gives 0.70. A change of insulator was 0.69 eV off for electrons, against 0.64, and 0.87 for holes, against 0.92. Without silica, both were about twice as far off as predicting no change. Against internal photoemission, the conduction edges of insulators other than silica lay 0.5 eV too low on silicon, on average, and 0.5 eV too high on germanium. Barriers for holes were 0.7 eV too high on average, and Al₂O₃'s and HfO₂'s on silicon 0.9 to 2.3 eV too high. Nine of the alloy channels weren't compared, SiGe among them. The channel's gap, which the barrier for electrons subtracts, is unchecked, as are the density, the permittivity and the bonds.", "properties": {}}, "caveats": ["The potential feels no long-range field, and it sets where the ions near the interface end up, and so the interface's dipole. Melting eight pairs again in r²SCAN moved their mean barriers by up to 0.7 eV, and the standard errors leave that out.", "A stack has a gap if r²SCAN gives it over 0.3 eV at its one k-point. The others are averaged in, and the mean is unsound if they are the majority.", "By our own rule, a cell is partly crystallised if its cations' strongest Bragg peak is over half a perfect crystal's. Glassy ones have 0.15 to 0.4 of it, and some lie between.", "The hybrid's gaps of these glasses can miss those of real films by about 2 eV either way. Silica's is 9.9 eV against a measured 8.9 (Afanas'ev and Stesmans, 2000)."], "against_photoemission": "This very pair wasn't compared. In the check's Al₂O₃ on GaAs, the insulator's conduction edge over the channel's valence edge is 0.12 eV below one group's measured value, and the barrier for holes is 1.19 eV above what follows from that group's gap of the insulator. In the check's AlLaO₃ on GaAs, the insulator's conduction edge over the channel's valence edge is 0.48 eV above one group's measured value, and the barrier for holes is 0.13 eV below what follows from that group's gap of the insulator. This design may miss by another amount.", "this_stack": {"electron_barrier_ev": 2.023, "hole_barrier_ev": 3.163, "r2scan_gap_at_one_k_point_ev": 1.837}, "mean_of_all_stacks": {"electron_barrier_ev": 2.01, "hole_barrier_ev": 3.177, "percent_with_a_gap": 100.0}, "partly_crystallised": false, "strongest_bragg_peak_of_the_cations": 0.174, "mean_atom_of_the_channel_faces": {"bonds_to_insulator_anions": 2.188, "bonds_to_insulator_cations": 0.125, "bonds_along_the_face": 0.0, "share_with_under_four_bonds": 0.0}, "largest_force_left_ev_angstrom": 0.113, "quench_ps": 13.8, "structure_from_learned_potential": {"lattice_angstrom": [[11.336, 0.0, 0.0], [0.0, 11.336, 0.0], [0.0, 0.0, 31.633]], "sites_fractional": [["Ga", 0.026, 0.9924, 0.4368], ["Ga", 0.218, 0.2531, 0.4524], ["Ga", 0.015, 0.5354, 0.4508], ["Ga", 0.2455, 0.7182, 0.4524], ["Ga", 0.5295, 0.0405, 0.446], ["Ga", 0.7668, 0.2289, 0.4464], ["Ga", 0.4948, 0.4679, 0.4496], ["Ga", 0.7874, 0.8177, 0.4486], ["As", 0.1152, 0.3855, 0.4043], ["As", 0.3674, 0.135, 0.4077], ["As", 0.148, 0.8578, 0.4007], ["As", 0.3882, 0.6184, 0.4072], ["As", 0.6382, 0.3665, 0.4047], ["As", 0.8875, 0.1183, 0.3988], ["As", 0.6293, 0.8899, 0.4028], ["As", 0.8707, 0.6424, 0.4085], ["Ga", 0.0037, 0.2568, 0.3573], ["Ga", 0.2593, 0.0019, 0.3593], ["Ga", 0.0015, 0.7504, 0.3587], ["Ga", 0.2538, 0.5007, 0.3602], ["Ga", 0.4995, 0.2513, 0.3601], ["Ga", 0.7522, 0.0036, 0.3555], ["Ga", 0.5023, 0.7514, 0.36], ["Ga", 0.7527, 0.5043, 0.3607], ["As", 0.125, 0.125, 0.3136], ["As", 0.375, 0.375, 0.3136], ["As", 0.125, 0.625, 0.3136], ["As", 0.375, 0.875, 0.3136], ["As", 0.625, 0.125, 0.3136], ["As", 0.875, 0.375, 0.3136], ["As", 0.625, 0.625, 0.3136], ["As", 0.875, 0.875, 0.3136], ["Ga", 0.0, 0.0, 0.2688], ["Ga", 0.25, 0.25, 0.2688], ["Ga", 0.0, 0.5, 0.2688], ["Ga", 0.25, 0.75, 0.2688], ["Ga", 0.5, 0.0, 0.2688], ["Ga", 0.75, 0.25, 0.2688], ["Ga", 0.5, 0.5, 0.2688], ["Ga", 0.75, 0.75, 0.2688], ["As", 0.125, 0.375, 0.224], ["As", 0.375, 0.125, 0.224], ["As", 0.125, 0.875, 0.224], ["As", 0.375, 0.625, 0.224], ["As", 0.625, 0.375, 0.224], ["As", 0.875, 0.125, 0.224], ["As", 0.625, 0.875, 0.224], ["As", 0.875, 0.625, 0.224], ["Ga", 0.0, 0.25, 0.1792], ["Ga", 0.25, 0.0, 0.1792], ["Ga", 0.0, 0.75, 0.1792], ["Ga", 0.25, 0.5, 0.1792], ["Ga", 0.5, 0.25, 0.1792], ["Ga", 0.75, 0.0, 0.1792], ["Ga", 0.5, 0.75, 0.1792], ["Ga", 0.75, 0.5, 0.1792], ["As", 0.125, 0.125, 0.1344], ["As", 0.375, 0.375, 0.1344], ["As", 0.125, 0.625, 0.1344], ["As", 0.375, 0.875, 0.1344], ["As", 0.625, 0.125, 0.1344], ["As", 0.875, 0.375, 0.1344], ["As", 0.625, 0.625, 0.1344], ["As", 0.875, 0.875, 0.1344], ["Ga", 0.9983, 0.0049, 0.0889], ["Ga", 0.2426, 0.2564, 0.0909], ["Ga", 0.9877, 0.5172, 0.0906], ["Ga", 0.2439, 0.7517, 0.0883], ["Ga", 0.4909, 0.0115, 0.0911], ["Ga", 0.745, 0.2516, 0.0876], ["Ga", 0.4996, 0.5065, 0.0866], ["Ga", 0.7527, 0.7482, 0.0896], ["As", 0.1185, 0.3913, 0.0503], ["As", 0.3571, 0.1274, 0.0452], ["As", 0.1105, 0.8718, 0.0418], ["As", 0.3758, 0.6391, 0.04], ["As", 0.6227, 0.3791, 0.0372], ["As", 0.8724, 0.1285, 0.0429], ["As", 0.6253, 0.8906, 0.0507], ["As", 0.8563, 0.6175, 0.0426], ["Ga", 0.9847, 0.2843, 0.0052], ["Ga", 0.2588, 0.9743, 0.0009], ["Ga", 0.9574, 0.7636, 0.9983], ["Ga", 0.2534, 0.4924, 0.0036], ["Ga", 0.4667, 0.2652, 0.0017], ["Ga", 0.7585, 0.9824, 0.0002], ["Ga", 0.489, 0.8017, 0.0036], ["Ga", 0.7504, 0.4465, 0.9764], ["Y", 0.7405, 0.7321, 0.739], ["O", 0.5635, 0.3432, 0.7109], ["O", 0.1066, 0.1116, 0.4663], ["Al", 0.4512, 0.7772, 0.9141], ["Al", 0.7622, 0.0237, 0.6899], ["O", 0.6529, 0.1301, 0.4741], ["Al", 0.5606, 0.1515, 0.8316], ["Al", 0.8139, 0.4386, 0.6161], ["O", 0.0026, 0.8334, 0.7674], ["Al", 0.9269, 0.2263, 0.6764], ["O", 0.1365, 0.6203, 0.4787], ["Y", 0.9394, 0.6743, 0.6087], ["O", 0.1341, 0.2519, 0.8288], ["O", 0.6039, 0.6985, 0.6883], ["Al", 0.3006, 0.983, 0.7257], ["Y", 0.6254, 0.3011, 0.526], ["O", 0.3169, 0.5036, 0.542], ["O", 0.6454, 0.925, 0.572], ["Y", 0.3987, 0.1135, 0.5717], ["O", 0.9874, 0.1479, 0.8945], ["O", 0.9969, 0.2888, 0.5585], ["O", 0.5657, 0.6081, 0.7845], ["O", 0.9855, 0.9539, 0.939], ["Al", 0.6473, 0.1866, 0.9317], ["O", 0.1773, 0.94, 0.8494], ["Y", 0.1285, 0.7801, 0.7198], ["O", 0.0843, 0.2011, 0.973], ["O", 0.7263, 0.0623, 0.95], ["Al", 0.6819, 0.7833, 0.5536], ["Y", 0.3172, 0.3067, 0.8203], ["Y", 0.4489, 0.6912, 0.7362], ["O", 0.9358, 0.6329, 0.8667], ["O", 0.9624, 0.4779, 0.5014], ["O", 0.3138, 0.7218, 0.9307], ["Al", 0.8634, 0.7615, 0.8533], ["Y", 0.9617, 0.4929, 0.7026], ["O", 0.7486, 0.3833, 0.5698], ["O", 0.5102, 0.984, 0.5008], ["Y", 0.2081, 0.2994, 0.6869], ["O", 0.3372, 0.844, 0.7015], ["O", 0.392, 0.5509, 0.6911], ["O", 0.0345, 0.7118, 0.9502], ["Y", 0.1215, 0.4946, 0.5424], ["O", 0.1986, 0.3073, 0.5089], ["Al", 0.8936, 0.8949, 0.5267], ["Al", 0.6483, 0.617, 0.6445], ["O", 0.2288, 0.2569, 0.9036], ["Y", 0.8874, 0.5306, 0.8083], ["O", 0.8194, 0.5492, 0.7439], ["O", 0.7728, 0.5889, 0.9449], ["O", 0.2473, 0.3258, 0.7549], ["Y", 0.1302, 0.8332, 0.905], ["O", 0.1694, 0.4015, 0.6138], ["O", 0.3859, 0.311, 0.6589], ["Y", 0.9744, 0.5417, 0.9269], ["O", 0.7544, 0.8109, 0.8913], ["O", 0.4047, 0.1379, 0.8494], ["O", 0.3862, 0.766, 0.8059], ["O", 0.8212, 0.8966, 0.7148], ["Al", 0.579, 0.007, 0.7624], ["Y", 0.3719, 0.0735, 0.9153], ["O", 0.7096, 0.3283, 0.9352], ["Al", 0.4797, 0.4308, 0.6739], ["Y", 0.3508, 0.9558, 0.819], ["Al", 0.2016, 0.4862, 0.757], ["O", 0.4969, 0.0546, 0.6299], ["O", 0.2053, 0.0083, 0.9429], ["O", 0.2088, 0.9419, 0.7675], ["Al", 0.6432, 0.0469, 0.6057], ["O", 0.7785, 0.7297, 0.809], ["Al", 0.1072, 0.2698, 0.5971], ["O", 0.7155, 0.4679, 0.8423], ["O", 0.5407, 0.7393, 0.5277], ["O", 0.5218, 0.3205, 0.8208], ["O", 0.8099, 0.297, 0.4966], ["Y", 0.4899, 0.5787, 0.5646], ["Al", 0.9501, 0.9707, 0.7361], ["Y", 0.2289, 0.5753, 0.6415], ["O", 0.959, 0.8839, 0.8525], ["O", 0.1923, 0.5012, 0.9426], ["O", 0.9109, 0.4068, 0.976], ["O", 0.3972, 0.9168, 0.9779], ["O", 0.6163, 0.1344, 0.5604], ["O", 0.1193, 0.6534, 0.5826], ["Y", 0.7997, 0.3217, 0.8706], ["O", 0.5888, 0.8454, 0.7586], ["Al", 0.2756, 0.5942, 0.904], ["Al", 0.3428, 0.371, 0.5152], ["O", 0.3727, 0.3629, 0.4607], ["Y", 0.0115, 0.2482, 0.7777], ["Y", 0.4796, 0.165, 0.6922], ["O", 0.4347, 0.278, 0.5438], ["Al", 0.677, 0.0202, 0.5219], ["O", 0.4227, 0.0461, 0.7523], ["O", 0.846, 0.7782, 0.5608], ["O", 0.2205, 0.8644, 0.6248], ["Y", 0.5251, 0.5121, 0.8427], ["Y", 0.4123, 0.8456, 0.6328], ["Al", 0.2903, 0.3771, 0.9285], ["O", 0.048, 0.4763, 0.7737], ["O", 0.0435, 0.9271, 0.5484], ["O", 0.353, 0.3703, 0.979], ["O", 0.1926, 0.1418, 0.5815], ["O", 0.6216, 0.0425, 0.7091], ["O", 0.1671, 0.4847, 0.7003], ["O", 0.018, 0.3028, 0.7124], ["O", 0.5651, 0.4894, 0.6315], ["O", 0.7627, 0.0635, 0.6376], ["O", 0.0565, 0.9496, 0.6954], ["Al", 0.0824, 0.2662, 0.8799], ["Y", 0.5911, 0.7898, 0.8268], ["O", 0.6694, 0.1623, 0.8754], ["O", 0.3158, 0.5018, 0.8059], ["Y", 0.0289, 0.1175, 0.5279], ["O", 0.9325, 0.886, 0.4699], ["O", 0.8777, 0.1141, 0.7103], ["O", 0.8469, 0.3202, 0.8005], ["O", 0.8094, 0.8324, 0.9773], ["O", 0.5132, 0.6779, 0.8769], ["O", 0.6416, 0.6887, 0.5961], ["O", 0.0459, 0.1969, 0.6416], ["Al", 0.4427, 0.8542, 0.5193], ["O", 0.9833, 0.3871, 0.8824], ["O", 0.3087, 0.8015, 0.4974], ["O", 0.7294, 0.8622, 0.5021], ["O", 0.2234, 0.6509, 0.7598], ["O", 0.851, 0.3485, 0.6581], ["Al", 0.0655, 0.085, 0.9401], ["O", 0.0427, 0.6619, 0.6705], ["O", 0.5623, 0.9867, 0.8205], ["O", 0.4258, 0.9102, 0.8871], ["O", 0.991, 0.0535, 0.783], ["O", 0.5477, 0.4737, 0.5053], ["O", 0.364, 0.4666, 0.8912], ["O", 0.375, 0.9166, 0.5655], ["O", 0.9325, 0.4959, 0.5835], ["O", 0.3701, 0.6783, 0.6072], ["Al", 0.0674, 0.9322, 0.8075], ["Al", 0.8829, 0.3858, 0.5366], ["Y", 0.1348, 0.0212, 0.6412], ["Y", 0.8479, 0.9965, 0.8967], ["Y", 0.6618, 0.3456, 0.7702], ["O", 0.2741, 0.0938, 0.6864], ["O", 0.2011, 0.6624, 0.8617], ["O", 0.5695, 0.7644, 0.9528], ["O", 0.5006, 0.188, 0.9493], ["Al", 0.2768, 0.6554, 0.8128], ["O", 0.8407, 0.0441, 0.5298], ["Al", 0.7229, 0.7386, 0.9415], ["O", 0.7999, 0.5727, 0.6468], ["O", 0.6311, 0.1578, 0.7801], ["Y", 0.1996, 0.8131, 0.5581]]}, "structure_after_r2scan": {"lattice_angstrom": [[11.336, 0.0, 0.0], [0.0, 11.336, 0.0], [0.0, 0.0, 31.633]], "sites_fractional": [["Ga", 0.0248, 0.9838, 0.4363], ["Ga", 0.2142, 0.2445, 0.4524], ["Ga", 0.0151, 0.5266, 0.4508], ["Ga", 0.245, 0.7077, 0.451], ["Ga", 0.5288, 0.0315, 0.4452], ["Ga", 0.7671, 0.2182, 0.4462], ["Ga", 0.496, 0.4588, 0.4496], ["Ga", 0.7857, 0.8068, 0.4473], ["As", 0.1153, 0.3801, 0.4042], ["As", 0.3665, 0.1289, 0.4083], ["As", 0.1483, 0.8515, 0.4002], ["As", 0.3905, 0.6116, 0.4065], ["As", 0.6404, 0.3602, 0.4047], ["As", 0.8883, 0.112, 0.3982], ["As", 0.6292, 0.8837, 0.4018], ["As", 0.8714, 0.635, 0.4082], ["Ga", 0.0022, 0.2545, 0.3572], ["Ga", 0.257, 0.9992, 0.3592], ["Ga", 0.9994, 0.7476, 0.3587], ["Ga", 0.2525, 0.4979, 0.3603], ["Ga", 0.4977, 0.2483, 0.3604], ["Ga", 0.7502, 0.001, 0.3553], ["Ga", 0.5001, 0.7485, 0.3597], ["Ga", 0.752, 0.5015, 0.3605], ["As", 0.125, 0.125, 0.3136], ["As", 0.375, 0.375, 0.3136], ["As", 0.125, 0.625, 0.3136], ["As", 0.375, 0.875, 0.3136], ["As", 0.625, 0.125, 0.3136], ["As", 0.875, 0.375, 0.3136], ["As", 0.625, 0.625, 0.3136], ["As", 0.875, 0.875, 0.3136], ["Ga", 0.0, 0.0, 0.2688], ["Ga", 0.25, 0.25, 0.2688], ["Ga", 0.0, 0.5, 0.2688], ["Ga", 0.25, 0.75, 0.2688], ["Ga", 0.5, 0.0, 0.2688], ["Ga", 0.75, 0.25, 0.2688], ["Ga", 0.5, 0.5, 0.2688], ["Ga", 0.75, 0.75, 0.2688], ["As", 0.125, 0.375, 0.224], ["As", 0.375, 0.125, 0.224], ["As", 0.125, 0.875, 0.224], ["As", 0.375, 0.625, 0.224], ["As", 0.625, 0.375, 0.224], ["As", 0.875, 0.125, 0.224], ["As", 0.625, 0.875, 0.224], ["As", 0.875, 0.625, 0.224], ["Ga", 0.0, 0.25, 0.1792], ["Ga", 0.25, 0.0, 0.1792], ["Ga", 0.0, 0.75, 0.1792], ["Ga", 0.25, 0.5, 0.1792], ["Ga", 0.5, 0.25, 0.1792], ["Ga", 0.75, 0.0, 0.1792], ["Ga", 0.5, 0.75, 0.1792], ["Ga", 0.75, 0.5, 0.1792], ["As", 0.125, 0.125, 0.1344], ["As", 0.375, 0.375, 0.1344], ["As", 0.125, 0.625, 0.1344], ["As", 0.375, 0.875, 0.1344], ["As", 0.625, 0.125, 0.1344], ["As", 0.875, 0.375, 0.1344], ["As", 0.625, 0.625, 0.1344], ["As", 0.875, 0.875, 0.1344], ["Ga", 0.9992, 0.0019, 0.0888], ["Ga", 0.243, 0.2552, 0.091], ["Ga", 0.9861, 0.5198, 0.0889], ["Ga", 0.2453, 0.7486, 0.0889], ["Ga", 0.4921, 0.009, 0.0912], ["Ga", 0.745, 0.2501, 0.088], ["Ga", 0.5003, 0.5035, 0.0866], ["Ga", 0.7563, 0.7443, 0.0891], ["As", 0.1155, 0.3865, 0.0505], ["As", 0.3562, 0.122, 0.046], ["As", 0.1103, 0.8632, 0.0432], ["As", 0.3717, 0.63, 0.0403], ["As", 0.6217, 0.3732, 0.0372], ["As", 0.8668, 0.1212, 0.0439], ["As", 0.619, 0.8784, 0.0513], ["As", 0.8617, 0.6257, 0.0387], ["Ga", 0.9833, 0.2732, 0.0067], ["Ga", 0.2583, 0.9657, 0.0042], ["Ga", 0.9604, 0.7824, 0.9891], ["Ga", 0.2504, 0.4825, 0.0026], ["Ga", 0.4651, 0.2564, 0.0025], ["Ga", 0.7476, 0.9738, 0.0023], ["Ga", 0.4831, 0.7882, 0.0038], ["Ga", 0.7482, 0.4297, 0.9757], ["Y", 0.7478, 0.7188, 0.7383], ["O", 0.5647, 0.3169, 0.7113], ["O", 0.1024, 0.1031, 0.4668], ["Al", 0.4417, 0.7451, 0.9136], ["Al", 0.7592, 0.0088, 0.6894], ["O", 0.652, 0.119, 0.4731], ["Al", 0.5485, 0.1231, 0.8334], ["Al", 0.8149, 0.4229, 0.6155], ["O", 0.9903, 0.8169, 0.7678], ["Al", 0.9271, 0.2095, 0.6756], ["O", 0.136, 0.6119, 0.4781], ["Y", 0.9426, 0.6589, 0.6082], ["O", 0.1267, 0.2237, 0.8333], ["O", 0.61, 0.6778, 0.689], ["Al", 0.306, 0.959, 0.7228], ["Y", 0.6269, 0.2836, 0.5255], ["O", 0.3192, 0.4886, 0.5424], ["O", 0.6433, 0.9066, 0.5714], ["Y", 0.3935, 0.099, 0.5709], ["O", 0.9848, 0.1086, 0.9007], ["O", 0.9982, 0.2751, 0.5582], ["O", 0.5576, 0.5862, 0.785], ["O", 0.9709, 0.9392, 0.9586], ["Al", 0.6363, 0.1749, 0.932], ["O", 0.1576, 0.9027, 0.8464], ["Y", 0.1255, 0.7651, 0.7226], ["O", 0.0852, 0.1835, 0.9775], ["O", 0.7135, 0.0532, 0.9526], ["Al", 0.6813, 0.7649, 0.5535], ["Y", 0.3077, 0.2836, 0.823], ["Y", 0.4534, 0.6716, 0.7339], ["O", 0.9261, 0.6079, 0.8653], ["O", 0.9629, 0.4657, 0.5009], ["O", 0.3148, 0.6783, 0.9343], ["Al", 0.85, 0.7367, 0.8538], ["Y", 0.9641, 0.4746, 0.7013], ["O", 0.7487, 0.3692, 0.5691], ["O", 0.5136, 0.9661, 0.499], ["Y", 0.2075, 0.2781, 0.6876], ["O", 0.3424, 0.821, 0.6981], ["O", 0.3954, 0.5284, 0.6919], ["O", 0.0348, 0.705, 0.9441], ["Y", 0.1238, 0.4786, 0.5421], ["O", 0.2, 0.3003, 0.5081], ["Al", 0.8896, 0.8783, 0.5256], ["Al", 0.6514, 0.598, 0.6447], ["O", 0.2228, 0.2225, 0.9082], ["Y", 0.879, 0.5064, 0.8066], ["O", 0.8278, 0.5395, 0.7421], ["O", 0.7669, 0.5707, 0.9441], ["O", 0.2343, 0.2989, 0.7575], ["Y", 0.1698, 0.8054, 0.9056], ["O", 0.1682, 0.3851, 0.6139], ["O", 0.3856, 0.2921, 0.6593], ["Y", 0.9711, 0.5248, 0.9261], ["O", 0.7372, 0.7816, 0.8906], ["O", 0.3925, 0.1111, 0.851], ["O", 0.3814, 0.7452, 0.8036], ["O", 0.821, 0.8819, 0.7125], ["Al", 0.575, 0.9839, 0.7635], ["Y", 0.3628, 0.0537, 0.9174], ["O", 0.7054, 0.3132, 0.9346], ["Al", 0.4827, 0.4087, 0.6747], ["Y", 0.3343, 0.9313, 0.8174], ["Al", 0.1963, 0.4632, 0.7582], ["O", 0.4949, 0.0357, 0.6288], ["O", 0.1974, 0.9854, 0.9451], ["O", 0.2125, 0.9144, 0.7625], ["Al", 0.6398, 0.0291, 0.6045], ["O", 0.7711, 0.7031, 0.8085], ["Al", 0.108, 0.2527, 0.5967], ["O", 0.7063, 0.4339, 0.8393], ["O", 0.5388, 0.722, 0.5283], ["O", 0.5095, 0.2898, 0.8186], ["O", 0.8153, 0.2783, 0.4972], ["Y", 0.4915, 0.5607, 0.5653], ["Al", 0.9484, 0.957, 0.7347], ["Y", 0.2292, 0.5581, 0.6422], ["O", 0.9284, 0.8705, 0.8538], ["O", 0.1846, 0.4749, 0.9414], ["O", 0.9085, 0.394, 0.977], ["O", 0.3923, 0.9049, 0.9791], ["O", 0.6133, 0.117, 0.5596], ["O", 0.1207, 0.6386, 0.5815], ["Y", 0.7954, 0.2925, 0.8696], ["O", 0.5915, 0.8253, 0.7582], ["Al", 0.2752, 0.5585, 0.903], ["Al", 0.3463, 0.3598, 0.5136], ["O", 0.3701, 0.3589, 0.4587], ["Y", 0.0172, 0.2326, 0.778], ["Y", 0.4776, 0.1418, 0.6904], ["O", 0.4344, 0.2581, 0.5399], ["Al", 0.6721, 0.0024, 0.5211], ["O", 0.4222, 0.026, 0.751], ["O", 0.8456, 0.7608, 0.5602], ["O", 0.2194, 0.8488, 0.6213], ["Y", 0.519, 0.4824, 0.8403], ["Y", 0.4095, 0.8291, 0.63], ["Al", 0.2822, 0.3471, 0.9306], ["O", 0.0438, 0.4487, 0.7748], ["O", 0.0387, 0.9138, 0.547], ["O", 0.3506, 0.361, 0.9802], ["O", 0.1941, 0.1267, 0.5814], ["O", 0.6214, 0.0269, 0.7107], ["O", 0.1695, 0.4621, 0.7012], ["O", 0.0178, 0.2835, 0.7118], ["O", 0.5695, 0.4689, 0.6327], ["O", 0.7573, 0.0479, 0.6371], ["O", 0.0538, 0.9308, 0.6941], ["Al", 0.0744, 0.2314, 0.8845], ["Y", 0.5835, 0.7615, 0.8249], ["O", 0.6531, 0.1446, 0.8768], ["O", 0.3128, 0.4786, 0.805], ["Y", 0.014, 0.1048, 0.5268], ["O", 0.9292, 0.877, 0.4685], ["O", 0.8756, 0.0981, 0.7093], ["O", 0.8471, 0.2971, 0.7998], ["O", 0.7904, 0.8249, 0.9712], ["O", 0.5003, 0.6496, 0.8754], ["O", 0.6432, 0.6698, 0.5963], ["O", 0.0452, 0.1783, 0.6408], ["Al", 0.4432, 0.8383, 0.518], ["O", 0.9761, 0.3541, 0.8868], ["O", 0.3089, 0.7901, 0.4955], ["O", 0.7281, 0.8438, 0.5013], ["O", 0.2101, 0.6276, 0.7611], ["O", 0.8531, 0.3324, 0.6573], ["Al", 0.0594, 0.0612, 0.9481], ["O", 0.0486, 0.6424, 0.67], ["O", 0.5428, 0.9577, 0.8223], ["O", 0.3775, 0.873, 0.89], ["O", 0.9874, 0.0361, 0.7826], ["O", 0.5472, 0.4568, 0.5057], ["O", 0.354, 0.427, 0.8894], ["O", 0.3737, 0.9019, 0.5633], ["O", 0.9332, 0.4807, 0.5828], ["O", 0.3733, 0.657, 0.6088], ["Al", 0.0329, 0.9098, 0.8122], ["Al", 0.8841, 0.3737, 0.5364], ["Y", 0.1338, 0.0026, 0.6402], ["Y", 0.8388, 0.9558, 0.909], ["Y", 0.6592, 0.3077, 0.7712], ["O", 0.2759, 0.0718, 0.6845], ["O", 0.2078, 0.6384, 0.8622], ["O", 0.5572, 0.7427, 0.9524], ["O", 0.4895, 0.1773, 0.9497], ["Al", 0.2756, 0.6328, 0.8117], ["O", 0.8335, 0.0266, 0.5295], ["Al", 0.7094, 0.7156, 0.9412], ["O", 0.8039, 0.5567, 0.6463], ["O", 0.6341, 0.1243, 0.7849], ["Y", 0.195, 0.7999, 0.5551]]}, "definitions": "The barrier for holes is the channel's valence edge less the insulator's, and that for electrons is the insulator's conduction edge less the channel's. By our own rule, the glass's valence edge passes over one filled level for every 20 anions, which in oxides usually puts it 0.2 to 0.7 eV under the highest, and with nitrogen can put it further. Its conduction edge passes over up to as many empty levels that are spread over fewer than ten atoms.", "run_times": ["r²SCAN and HSE06 on the channel's crystal in our DFT code (8 atoms): 46 s on 16 vCPUs (Intel Xeon).", "melt, quench and vibrations of the glass with PET-MAD, 6 runs (110 atoms): 1,494 to 2,301 s each on 4 vCPUs (AMD EPYC).", "r²SCAN relaxation of the glass in our DFT code, 6 runs (110 atoms): 90 to 662 s each on 16 vCPUs (AMD EPYC, Intel Xeon).", "levels of the glass in our DFT code, once with HSE06 and twice with dielectric-dependent PBE0, 6 runs (110 atoms): 173 to 328 s each on 16 vCPUs (AMD EPYC, Intel Xeon).", "melt and quench of the insulator on the channel with PET-MAD, 10 runs (240 atoms): 968 to 1,513 s each on 16 vCPUs (AMD EPYC, Intel Xeon).", "r²SCAN relaxation of the stack in our DFT code, 10 runs (240 atoms): 226 to 551 s each on 16 vCPUs (Intel Xeon)."]}